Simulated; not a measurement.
{"formula": "Na2Pd3O7", "space_group": "P-1", "property": "spin–orbit splittings at the band edges", "method": {"name": "r²SCAN with spin–orbit coupling", "program": "dft", "known_error": "In our tests on 11 semiconductors with no atom heavier than tellurium, r²SCAN's split-off energies were typically 5% under the measured ones (in Carrier and Wei, arXiv:cond-mat/0403409), while its gaps are usually too narrow, and its spin splittings have had only one test against measurement (Sakano et al., arXiv:1205.3005)."}, "notes": ["The bands, and so the gap, were made self-consistent with spin–orbit coupling, with no atom moved.", "The crystal has an inversion, which with time reversal keeps every level twofold, so no band's spins are split.", "Coordinates of k are in the reciprocal axes of the conventional cell.", "The remaining notes are on the crystal's structure and ground state.", "In our tests on compounds of Rh, Ir, Pd, Pt or Au with oxygen or a halogen, the gap in r²SCAN was typically 30 to 50% narrower than HSE06's, which may itself be too wide."], "structure": {"cell": {"a": 6.939, "b": 6.736, "c": 8.001, "alpha": 102.6, "beta": 111.61, "gamma": 107.96}, "sites": [["Na", "2i", 0.1607, 0.1643, 0.4401], ["Na", "2i", 0.2154, 0.3174, 0.028], ["Pd", "2i", 0.1435, 0.6411, 0.4243], ["Pd", "2i", 0.2822, 0.7851, 0.8565], ["Pd", "2i", 0.4276, 0.9268, 0.2829], ["O", "2i", 0.0491, 0.3476, 0.2253], ["O", "2i", 0.1115, 0.8073, 0.2482], ["O", "2i", 0.1872, 0.503, 0.6345], ["O", "2i", 0.2321, 0.9241, 0.6468], ["O", "2i", 0.368, 0.674, 0.0667], ["O", "2i", 0.3782, 0.0641, 0.0796], ["O", "2i", 0.4744, 0.7891, 0.4852]], "relaxed_in": "r²SCAN", "starting_structure": "a guess, made by putting other elements into another crystal's structure, and relaxing or resizing it with learned potentials"}, "values": {"r²SCAN_gap_without_the_coupling_eV": 1.32, "r²SCAN_gap_with_the_coupling_eV": 1.32, "valence_top_at": "near k = (0.25, 0.21, −0.67)", "conduction_bottom_at": "near k = (0.19, −0.13, 0.27)", "valence_spin_splitting_meV": 0, "valence_spin_splitting_coefficient_α_eV_Å": 0, "conduction_spin_splitting_meV": 0, "conduction_spin_splitting_coefficient_α_eV_Å": 0}, "ground_state": {"method": "r²SCAN", "program": "dft", "energy_above_hull_meV_per_atom": 0, "magnetic_order": "none"}, "notes_on_the_results": {"notes": ["Without the coupling, neither edge is a threefold level that lies clear of the other bands, so no split-off energy is given."]}, "run_times": {"this_property": ["r²SCAN+SOC single point with band energies (24 atoms, 36 k-points, with a search for the band edges over many further k-points): 51 s on 16 vCPUs (Intel Xeon)."]}}